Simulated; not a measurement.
{"fragment": "N2", "formula": "N2", "covered_by": "N*, 6 in the cell, or 6.0 a nm²", "face": "Rh(111)", "about": "Part of a network of reactions for the thermal atomic layer deposition of Rh on itself. The slab was cut from the crystal at rev-vdW-DF2's lattice (a = 3.811 Å), and is 6.6 Å thick, with its lowest 50% of atoms held. In rev-vdW-DF2's tests of this slab with Cl, CO and an adatom, a finer k-mesh than the energies' moved an energy of adsorption by up to 0.01 eV (0.6%), a wider cell (where the site was the same) by 0.04 eV (2.1%), and more held layers by 0.06 eV (3.0%), where the percentages are of those energies' mean size. The clean slab has no moment in rev-vdW-DF2, but r²SCAN+rVV10 has a magnetic state that is 3 meV an atom lower, which isn't used.", "method": "Plane-wave PAW DFT in our DFT code. rev-vdW-DF2 made the structures and vibrations, from starts that learned potentials proposed, and r²SCAN+rVV10, optB88-vdW and RPBE are single points on those structures. optB88-vdW is close kin to rev-vdW-DF2, so their agreement shows little. RPBE has no dispersion, so it binds large fragments too weakly, to the slab and to each other. A star marks what is adsorbed. Energies are electronic, with no zero-point energy unless they say so. PET-MAD ran with D3 dispersion. The slab is Rh64, with its lowest 32 atoms held, in a cell of 1.01 nm² by 22.5 Å, with a dipole correction. Its k-mesh is 2×2 shifted for structures and 3×3 shifted for energies, which are extrapolated from a Gaussian smearing of 0.2 eV. Each energy had a search for lower electronic states. rev-vdW-DF2's also tested for a magnet, and the other methods have spin only where it found one. In a bond or a structure the slab's atoms are marked (s) and the layer's (l), and z is from the slab's highest atom under the layer alone. Atoms count as bonded within 1.22 times the sum of their covalent radii plus 0.1 Å, and hollows of different stacking aren't told apart. Wavenumbers are with the slab held still, so by the reduced mass the stretch of a bond to one of its atoms is too low, by up to about half where that atom is much the lighter. The layer is held still too, so the stretch of a heavy atom's bond to one of its light atoms can be several times too low. The layer's copies are spectators, and whatever the equation names is added to them. Every structure has that same count, which stay whole on the slab but are arranged anew, and its energy is taken against the layer alone, as its own search arranged it, which needn't be the lowest way. What is added can squeeze the spectators into the rest of a small cell, which can cost more than on a wide face at this coverage. Only a metal atom that is added, bare or in a complex, may bond to spectators, and not if one of its ligands is their like. Any other bond to one counts as another species, and so as another step. Whether such a layer would form, or last at a process's temperature, isn't tested here.", "the_layer_alone_in_rev-vdW-DF2": {"copies_by_their_bonds": {"N to 3 Rh": 6}}, "known_errors": ["Against 9 binding energies of H, O and small molecules on Ru, Rh and Ir, derived from measurements, the mean absolute error was 0.33 eV (29% of the mean size) in rev-vdW-DF2, 0.49 (43%) in r²SCAN+rVV10, 0.33 (29%) in optB88-vdW and 0.29 (25%) in RPBE. In rev-vdW-DF2, all of them were too strong. RPBE's error is mostly that of NH₃ and two alkanes, which it binds too weakly or not at all. In rev-vdW-DF2, 7 differences between them of over 0.2 eV (0.61 on average) were 25% off, and 100% had the right sign. So rev-vdW-DF2 missed our pass mark (0.2 eV and 25%, with differences under 50% off and 85% right in sign). Trends between faces are barely tested. No measured case had a halogen, a precursor or a large ligand, or was on Mo or a compound.", "That check is of clean faces. Among spectators only two values were checked, water's binding among O on Ru and CO's barrier to burning among O on Rh (with 0.44 of a layer, against the measured 0.5), and the mean absolute error was 0.18 eV (20% of the mean size) in rev-vdW-DF2, 0.33 (37%) in r²SCAN+rVV10, 0.18 (21%) in optB88-vdW and 0.27 (30%) in RPBE. These are too few for a pass.", "A lower arrangement may exist. A fragment that is no step's reactant has seldom had such a start.", "Of 161 random states and tops on covered faces, a search twice as long from another seed found one lower by over 0.1 eV for 29 (18%), by 1.12 eV at most, and only a higher one for 25. It found one for 1 of the 2 that had none.", "In 14 random cases with no spin in the narrower cells, VASP's r²SCAN+rVV10 gave the saddles' heights over their two ends within 0.008 eV of this program's on average (1.0% of their mean size), and 0.04 eV at worst."], "search": "The learned potential PET-MAD relaxed 56 starts, and then 32 changes to the lowest. Another learned potential relaxed the lowest again. DFT relaxed 3 of the proposed structures.", "reaction": "N2(g) → N2*", "its_energy_eV": {"covered": {"rev-vdW-DF2": -0.58, "r²SCAN+rVV10": -0.71, "optB88-vdW": -0.57, "RPBE": -0.08, "range": "0.63 eV, 130% of their mean size (0.14 eV without RPBE)", "signs": "agree"}, "clean": {"rev-vdW-DF2": -0.64, "r²SCAN+rVV10": -0.76, "optB88-vdW": -0.63, "RPBE": -0.21}}, "rise_from_the_clean_face_eV": {"rev-vdW-DF2": 0.05, "r²SCAN+rVV10": 0.05, "optB88-vdW": 0.06, "RPBE": 0.13, "range": "0.08 eV, of values near zero (0.01 eV without RPBE)", "signs": "agree"}, "in_rev-vdW-DF2": {"bonded": "N to 1 Rh", "bonded_on_the_clean_face": "N to 1 Rh", "bonds_to_the_slab_Å": {"N1–Rh(s)": [1.96]}, "own_bonds_Å": {"N1–N2": 1.11}, "bader_charge_e": -0.11, "bader_charges_e": {"N1": -0.21, "N2": 0.1}, "work_function_eV": {"the_layer_alone": 6.04, "with_it": 5.97}, "wavenumbers_cm-1": "67 72 307 319 324 2194", "to_the_nearest_spectators_Å": ["N1–N(l) 3.30", "N1–N(l) 3.35", "N1–N(l) 4.12"], "structure_Å": "N1 0.00 0.00 1.84; N2 -0.01 0.01 2.95; Rh(s) 0.02 -0.03 -0.11; N(l) -2.79 1.55 1.01; N(l) 0.09 3.21 0.90; N(l) -2.57 -3.11 0.99"}, "run_times": ["a search for a fragment's layers with the learned potential PET-MAD (84 atoms): 974 s on 16 vCPUs (AMD EPYC).", "anneals by molecular dynamics, and relaxations with a learned potential, and not DFT (70 atoms): 98 s on one shared H100.", "relaxations with a learned potential, and not DFT, 2 runs (70 to 72 atoms): 1 to 2 s each on one shared H100.", "rev-vdW-DF2 relaxation of a slab in our DFT code, 8 runs (70 to 72 atoms): 39 to 165 s each on 16 vCPUs (AMD EPYC, Intel Xeon).", "rev-vdW-DF2 single point on a slab in our DFT code, with a search for lower electronic states, 3 runs (70 to 72 atoms): 51 to 282 s each on 16 vCPUs (AMD EPYC, Intel Xeon).", "a search for a fragment's poses with the learned potential PET-MAD (66 atoms): 75 s on 16 vCPUs (AMD EPYC).", "a search for a fragment's poses among spectators with the learned potential PET-MAD (72 atoms): 195 s on 16 vCPUs (Intel Xeon).", "r²SCAN+rVV10 single point on a slab in our DFT code, with a search for lower electronic states, 2 runs (70 to 72 atoms): 130 to 325 s each on 16 vCPUs (AMD EPYC, Intel Xeon).", "optB88-vdW single point on a slab in our DFT code, with a search for lower electronic states, 2 runs (70 to 72 atoms): 51 to 61 s each on 16 vCPUs (AMD EPYC, Intel Xeon).", "RPBE single point on a slab in our DFT code, with a search for lower electronic states, 2 runs (70 to 72 atoms): 36 to 38 s each on 16 vCPUs (AMD EPYC).", "rev-vdW-DF2 force constants of an adsorbate by finite differences in our DFT code (72 atoms): 467 s on 16 vCPUs (Intel Xeon)."]}